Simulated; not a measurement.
{"formula": "Sr2Ir2Ge", "space_group": "C2/c", "property": "electric field gradients and quadrupole couplings", "method": {"name": "r²SCAN", "program": "dft", "known_error": "These runs use's own PAW data, which differ from the ground state's."}, "notes": ["The gradients are for atoms at rest. Vzz is the tensor's principal value of largest size. A coupling is the size of eQVzz/h, for the isotope's tabulated quadrupole moment Q (Stone, IAEA, INDC(NDS)-0833, 2021).", "Spin–orbit coupling is left out, which can move the gradients at and beside Ir. In our tests it moved some heavy elements' by next to nothing, and Bi's in Bi₂Se₃ by over half."], "caution": "Some of these results are doubtful; see the notes after them.", "values": {"sites": {"Sr": {"Vzz_1e21_V_per_m2": 11.6, "asymmetry": 0.78, "isotope": "87Sr", "quadrupole_coupling_size_MHz": 85.6, "highest_NQR_line_MHz": 13.5}, "Ir": {"Vzz_1e21_V_per_m2": -21.3, "asymmetry": 0.7, "Vzz_axis": "towards a neighbouring Ir", "isotope": "191Ir", "quadrupole_coupling_size_MHz": 421, "highest_NQR_line_MHz": 227}, "Ge": {"Vzz_1e21_V_per_m2": -10.5, "asymmetry": 0.39, "isotope": "73Ge", "quadrupole_coupling_size_MHz": 49.8, "highest_NQR_line_MHz": 8.2}}}, "structure": {"cell": {"a": 9.849, "b": 6.149, "c": 7.703, "beta": 100.82}, "sites": [["Sr", "8f", 0.1463, 0.1356, 0.1382], ["Ir", "8f", 0.1377, 0.3514, 0.51], ["Ge", "4e", 0, 0.5703, 0.25]], "relaxed_in": "r²SCAN", "starting_structure": "a calculated one from the Open Quantum Materials Database"}, "ground_state": {"method": "r²SCAN", "program": "dft", "energy_above_hull_meV_per_atom": 0, "magnetic_order": "none"}, "notes_on_the_results": {"notes": ["By Löwdin's projections in the DFT code, Ir's d orbitals hold 8.13 electrons, and dxy + dx²−y² − (dxz + dyz)/2 − dz² is +0.29, with z along the axis of Vzz. These counts move charge from anions to cations, so they compare only between sites with like neighbours, and to about 0.03 electron. A positive imbalance makes Vzz more positive, but uneven p orbitals, which aren't counted, often outweigh it.", "The gradient at Ir is less sure than the known error says.", "At Sr and Ge, a coarser mesh of k-points may change the gradient by up to a quarter, or by 0.04 × 10²¹ V/m² where it is small."]}, "run_times": {"this_property": ["r²SCAN single point with electric field gradients (10 atoms, 1,764 k-points): 99 s on 16 vCPUs (Intel Xeon).", "r²SCAN single point with electric field gradients on a coarser k-mesh as a check (10 atoms, 847 k-points): 60 s on 4 vCPUs (Intel Xeon).", "r²SCAN single point (10 atoms, 405 k-points): 18 s on 16 vCPUs (AMD EPYC).", "Together these used 35 vCPU-minutes."]}}